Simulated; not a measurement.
{"formula": "CrMoF5", "space_group": "P2_1/c", "property": "relaxed structure and formation energy", "method": {"name": "r²SCAN+U (U = 1 eV on Cr and 2.7 eV on Mo)", "program": "dft", "known_error": "On oxides and halides with a U in our tests, it missed measured formation enthalpies by 0.03 eV per atom and volumes by 1% on average. Its competing phases and elements may have used any of our builds. Put on one zero, their energies agreed within 0.13 meV per atom in nine of ten, but about one magnetic run in fifty ended in another state."}, "notes": ["A learned potential took the relaxation's first steps, and DFT finished it. No distortion of lower symmetry was looked for, except any that an order of spins or orbitals brings, so the crystal may be unstable against one.", "The hull is built from a list of measured and predicted phases of these elements, in the same method. Most of those were relaxed by a learned potential and then loosely by DFT, which in a few left the potential's cell as it was.", "The energies of the metals with a U, and of O₂, F₂ and Cl₂, each have a shift that is fitted to measured formation enthalpies.", "In our tests on fluorides of Cr and Co, the method favoured the metal's higher valence by about 0.2 eV per metal atom, which bears on the energy above the hull.", "A label such as F1 counts that element's sites, in the structure's order.", "The formation energy is relative to Cr's fitted energy, Mo's fitted energy and F₂'s fitted energy.", "Our list of phases has no other structure of this formula, so none was compared.", "Its gap is called direct or indirect in the zone of the magnetic cell, which is twice as large as the crystal's primitive cell and folds its bands.", "The gap in r²SCAN+U may be too narrow, but a U on Mo or W can also open a gap in a crystal that is really a metal.", "r²SCAN+U can choose the wrong magnetic order, or give one to a crystal that really has none."], "caution": "Some of these results are doubtful; see the notes after them.", "values": {"formation_energy_eV_per_atom": -2.671, "energy_above_hull_meV_per_atom": 138, "band_gap_eV": 2.32, "gap_is_direct": true, "least_direct_gap_eV": 2.32, "density_g_per_cm3": 3.92, "volume_Å3_per_atom": 14.72, "magnetic_order": "antiferromagnetic", "kind_of_order_is_decided_in_this_method": true, "net_moment_μB_per_formula_unit": 0.0, "dimensions_of_bonding": 3, "is_polar": false, "nearest_neighbours_Å": {"Cr–F": 1.94, "Mo–F": 2.02}, "neighbours": {"Cr": "6 F (4 at 1.94 to 2.07 and 2 at 2.34 to 2.51 Å)", "Mo": "6 F at 2.02 to 2.17 Å [MoF₆ octahedron, angles 79 to 101°]", "F1, F2 and F5": "1 Cr at 1.94 to 2.00 Å and 1 Mo at 2.04 to 2.06 Å (Cr–F–Mo 139 to 170°)", "F3": "1 Mo at 2.02 Å and 2 Cr at 2.34 and 2.51 Å", "F4": "1 Cr at 2.07 Å and 2 Mo at 2.14 and 2.17 Å"}, "shortest_distances_of_other_pairs_Å": {"Mo–Mo": 3.32, "Cr–Mo": 3.39}, "lowest_mixture_of_other_formulas": [{"formula": "CrMoF6", "space_group": "R-3", "share_of_atoms": 0.762, "formation_energy_eV_per_atom": -2.925, "structure_is_from": "the Materials Project"}, {"formula": "CrF3", "space_group": "R-3c", "share_of_atoms": 0.191, "formation_energy_eV_per_atom": -3.044, "structure_is_from": "the Materials Project"}, {"formula": "Mo", "share_of_atoms": 0.048}], "energy_above_that_mixture_meV_per_atom": 138}, "structure": {"cell": {"a": 5.214, "b": 9.804, "c": 8.395, "beta": 106.19}, "sites": [["Cr", "4e", 0.1007, 0.2262, 0.3751], ["Mo", "4e", 0.4827, 0.0153, 0.8003], ["F", "4e", 0.1473, 0.6001, 0.2678], ["F", "4e", 0.1872, 0.6398, 0.6427], ["F", "4e", 0.2541, 0.1566, 0.6516], ["F", "4e", 0.353, 0.1178, 0.9892], ["F", "4e", 0.4001, 0.1011, 0.3684]], "relaxed_in": "r²SCAN+U (U = 1 eV on Cr and 2.7 eV on Mo)", "before_relaxation": {"source": "a calculated one from the Alexandria database", "space_group": "P2_1/c", "cell": {"a": 5.362, "b": 10.061, "c": 8.533, "beta": 107.48}, "sites": [["Cr", "4e", 0.1024, 0.2291, 0.3748], ["Mo", "4e", 0.4818, 0.0152, 0.7968], ["F", "4e", 0.1495, 0.6003, 0.2634], ["F", "4e", 0.1869, 0.6375, 0.6417], ["F", "4e", 0.2454, 0.157, 0.6482], ["F", "4e", 0.3568, 0.1147, 0.9875], ["F", "4e", 0.399, 0.1028, 0.3671]]}}, "notes_on_the_results": {"notes": ["Through its 6 F, Cr shares an edge with 1 Mo, and corners with 2 Cr (Cr–F–Cr 121°) and 5 Mo. Through its 6 F, Mo shares edges with 1 Cr and 1 Mo, and corners with 5 Cr.", "The lowest calculated mixture of competing phases rests on the fitted energy of Mo, with which that metal's compounds are usually off by 0.1 eV for each of its atoms, and seldom by over 0.3. Alloys and other metal-rich compounds of Mo are left out in r²SCAN+U, and one of them might lower the mixture.", "Occupations of the d shells' natural orbitals, out of 1 for each spin, with U = 1 eV on Cr and 2.7 eV on Mo: Cr, majority 0.99, 0.98 × 2, 0.95, 0.16 and minority 0.12, 0.06, 0.05, 0.04, 0.03; Mo, majority 0.98 × 3, 0.22, 0.21 and minority 0.20, 0.19, 0.10, 0.09 × 2.", "The electrons with a U may settle in several states, and this is the lowest that a search found in this cell.", "A U works against bonds between atoms of Mo or W, and favours moments in their place. In our tests the U stretched the Mo–Mo pairs of four halides 0.6 to 0.7 Å beyond their measured lengths, which r²SCAN alone missed by 0.2 to 0.3. It stretched two other crystals' by 0.2, and left several as they were. In this crystal, atoms of Mo or W have moments, and their polyhedra share edges or faces. Not all such neighbours really bond. But if these do, their moments, their couplings and the gap may be false, and a form with shorter bonds may be more stable."]}, "run_times": {"relaxation_and_ground_state": ["The learned potential PET-OMat, first guess at the structure, which DFT may not use (28 atoms): 13 s on 4 vCPUs (AMD EPYC).", "r²SCAN+U single point, 63 runs (spin-polarised): from 10 s (28 atoms, 24 k-points, light settings) to 60 s (28 atoms, 108 k-points) on 16 vCPUs, summing to 19 min.", "r²SCAN+U search for the lowest filling of the orbitals, 2 runs (spin-polarised, light settings): 41 s (56 atoms, 4 k-points) and 46 s (28 atoms, 6 k-points) on 4 vCPUs (AMD EPYC).", "r²SCAN+U relaxation, 4 runs (spin-polarised, 7 steps): from 26 s to 38 s (both of those: 28 atoms, 24 k-points) on 16 vCPUs (AMD EPYC), summing to 2.2 min.", "r²SCAN+U single point with band energies, 3 runs (56 atoms, 54 k-points, spin-polarised): from 63 s (bands at 25 k-points) to 1.7 min (bands at 50 k-points) on 16 vCPUs (AMD EPYC), summing to 4.1 min.", "Together these used 6.8 vCPU-hours."]}}